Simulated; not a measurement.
{"formula": "PaHTeSe", "space_group": "R3m", "property": "refractive index and optical absorption", "method": {"name": "r²SCAN+rVV10 by independent particles, moved to HSE06's gap, without excitons, local fields, phonons or spin–orbit coupling", "program": "dft", "known_error": "In our tests on 54 crystals with direct gaps over 1.2 eV, it missed the refractive index measured below the gap by 3% on average, while Abbe numbers were about a quarter too high, and absorption near the edge was often only half the measured."}, "notes": ["The onsets share the error of HSE06's gap. In our three tests on gaps that end in an empty f level, HSE06 without spin–orbit coupling lay 0 to 1.1 eV above the measured optical gap.", "Coordinates of k are in the reciprocal axes of the conventional cell.", "The remaining notes are on the crystal's structure and ground state.", "Few compounds of Pa have been made, so a missing competing phase is likelier than usual.", "Without spin–orbit coupling, a narrow gap in r²SCAN+rVV10 of a compound of Sb, Te, Hg or Tl can be too wide as well as too narrow.", "With spin–orbit coupling a gap in r²SCAN+rVV10 is usually too narrow, so it needn't be nearer the real one than the gap without."], "caution": "Some of these results are doubtful; see the notes after them.", "values": {"refractive_index_at_long_wavelengths": 3.2, "electronic_permittivity": 10.2, "refractive_index_at_589_nm": 4.42, "refractive_index_at_589_nm_by_polarisation": {"across c": 4.59, "along c": 4.06}, "birefringence_at_long_wavelengths": 0.249, "birefringence_at_589_nm": 0.529, "abbe_number": null, "onset_of_direct_absorption_at_1_per_μm_eV": 2.06, "onset_above_band_gap_eV": 0.41, "onset_of_direct_absorption_at_10_per_μm_eV": 2.21, "direct_absorption_at_589_nm_per_μm": 2.2, "efficiency_of_an_ideal_solar_cell_0.5_μm_thick_by_direct_absorption_percent": 16.4}, "structure": {"cell": {"a": 3.942, "c": 20.938}, "sites": [["Pa", "3a", 0, 0, 0], ["H", "3a", 0, 0, 0.3371], ["Te", "3a", 0, 0, 0.7646], ["Se", "3a", 0, 0, 0.5846]], "relaxed_in": "r²SCAN+rVV10", "starting_structure": "a calculated one from the Alexandria database"}, "ground_state": {"method": "r²SCAN+rVV10", "program": "dft", "energy_above_hull_meV_per_atom": 0, "magnetic_order": "none"}, "notes_on_the_results": {"notes": ["Every transition is moved up by 0.66 eV, which makes the least direct gap 2.03 eV, as in HSE06. The band gap in HSE06 is 1.65 eV, and without phonons nothing is absorbed between the two.", "The transition across r²SCAN+rVV10's least direct gap, at a point near k = (0.16, 0.16, 0), is weak: its Kane energy 2|p|²/m is 0.04 eV, as a mean over polarisations (0.01 across c and 0.11 along c). No transition at that point up to 3.0 eV higher has a mean Kane energy of 1 eV.", "The polarisations' onsets lie close together: their spread, from where one reaches 1 per μm to where all do, is 0.07 eV.", "Up to 9 eV, the mean ε₂, smoothed by 0.1 eV, has peaks of 20 at 2.6 eV, 8.5 at 3.8 eV and 11 at 6.8 eV.", "Light of 589 nm lies above the direct gap, so the index there is the real part of a complex one, which we haven't tested and which can change fast with the wavelength. The mean index rises by 0.7870 from 656 to 486 nm, for an Abbe number of 4.4, which doesn't count, since the crystal absorbs at or near those wavelengths.", "Sunlight (AM1.5G) offers 24.2 mA/cm² above the band gap of 1.65 eV, of which a film 500 nm thick on a mirror, with no reflection at its front, absorbs 13.4 by direct transitions. With only the radiative loss of a perfect absorber with that gap, a film's efficiency would be 16.4%. With so indirect a gap a real film also absorbs with a phonon's help, as silicon does, and could be far more efficient.", "Local fields would lower the index and the absorption most for light polarised perpendicular to its layers. In our tests on four layered semiconductors, that index less the one within the layers was 0.2 to 0.6 too high, so a large birefringence may be half the real one, and a small one many times too small or of the wrong sign. If p, d or f levels of Pa and Te form a band edge, spin–orbit coupling mixes them, which can brighten a weak or forbidden transition, though not one that parity forbids. r²SCAN+rVV10 misplaces the f levels of Pa, so the transitions from or to them are unreliable.", "Spin–orbit coupling, which is left out, narrows the least direct gap by 0.33 eV, and may move the onsets by as much. The absorption at 589 nm could then be much stronger. A solar cell's efficiency could be far from this one."]}, "run_times": {"this_property": ["HSE06 single point with band energies (4 atoms, 196 k-points, bands at 7 k-points): 83 s on 16 vCPUs (AMD EPYC).", "r²SCAN+rVV10 single point with independent-particle optics (4 atoms, 196 k-points, 54 bands, k·p interpolation between the k-points): 30 s on 4 vCPUs (AMD EPYC).", "r²SCAN+rVV10 single point with independent-particle optics (4 atoms, 196 k-points, 1 k-point for the optics, 19 empty bands): 18 s on 4 vCPUs (AMD EPYC).", "Together these used 25 vCPU-minutes."]}}